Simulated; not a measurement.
{"formula": "LaVO4", "space_group": "I4_1/amd", "property": "point defect", "of": {"defect": "Si on V's site"}, "method": {"name": "HSE06 supercell at one k-point, with the atoms held where r²SCAN left them after a search in PBEsol, and corrected for its size", "program": "VASP 6.6.1, with our DFT code for the band gap and the permittivities, and pydefect 0.10.1 for the correction", "known_error": "Only two deep acceptors' levels were checked, which were 0.06 and 0.13 eV deeper than measured; it binds localised holes less deeply than our study in r²SCAN, by up to 2 eV in the widest gaps."}, "notes": ["Charges from +1 to −1 were calculated, in a supercell of 48 atoms whose images lie 9.9 Å apart. There, at one mean-value k-point, away from Γ, VASP relaxed six defect structures with PBEsol, and then, with r²SCAN, the best at each charge that the defect held. A relaxation stops, often at its first step in the second functional, once it is predicted to gain under 4 meV more in the first or 8 meV in the second, and that gain is counted. One that runs out of steps may have up to 50 meV left. The size correction (after Kumagai and Oba) uses a static permittivity of 10.5 to 14.9 by axis.", "Only the nearest neighbours are listed, so longer bonds may be left out.", "In such a compound of V, HSE06's gap may be too wide as well as too narrow, and the levels' depths err with it.", "The remaining notes are on the crystal's structure and ground state.", "In our tests on thirteen oxides of pentavalent V, the gap in r²SCAN was from 13% narrower than the measured one to 30% wider, and more often wider."], "caution": "Some of these results are doubtful; see the notes after them.", "values": {"host_band_gap_eV": 4.58, "stable_charges": [0, -1], "further_charges_may_be_stable": true, "transition_levels": [{"charges": "0/-1", "above_valence_band_eV": 1.05, "below_conduction_band_eV": 3.54}]}, "structure": {"origin_choice": 2, "cell": {"a": 7.468, "c": 6.543}, "sites": [["La", "4a", 0, 0.75, 0.125], ["V", "4b", 0, 0.25, 0.375], ["O", "16h", 0, 0.0731, 0.2088]], "relaxed_in": "r²SCAN", "starting_structure": "a calculated one from the Materials Project"}, "ground_state": {"method": "r²SCAN", "program": "our DFT code", "energy_above_hull_meV_per_atom": 0, "magnetic_order": "none"}, "notes_on_the_results": {"notes": ["VASP then ran HSE06 on three of the defect's structures and on the perfect cell, with the atoms held. Those are the states that were stable in r²SCAN or might become so, and the hybrid hasn't tested any other charge. The valence-band top is the perfect cell's highest level, moved by r²SCAN's step from its k-point to the true top, and the gap of 4.6 eV is HSE06's by our DFT code.", "As the Fermi level rises through the gap, the defect's charge goes from 0 to −1. (0/−1) lies 1.05 eV above the valence-band top and 3.54 eV below the conduction-band bottom. No positive state was found to be stable in the gap (but no starting structure put a second hole into the first one's distortion).", "Counting from the valence-band top, the study from r²SCAN's energies, in the same gap, has (0/−1) at 1.59 eV. That study's energy at a charge of 0 isn't plain r²SCAN's, whose self-interaction tends to spread a carrier. The trapped hole's energy is taken from its orbital, as calculated in the same structure without that carrier.", "At a charge of −1, it has 4 O at 1.65 Å, where V had 4 O at 1.71 Å. At a charge of 0, with one unpaired electron and 67% of the atoms' spin on one O, it has 4 O at 1.62 to 1.69 Å, where V had 4 O at 1.71 Å.", "At a charge of 0, HSE06 leaves a force of 0.8 eV/Å, net of any in the perfect cell, on an atom, so that state might gain up to some tenths of an eV by relaxing. With self-interaction taken out, the study in r²SCAN traps a hole 1.59 eV from the valence-band top, at a charge of 0. Methods can differ by half an eV or more on such a carrier, even on one structure."]}, "run_times": {"this_property": ["Our DFT code, r²SCAN single point (12 atoms, 45 k-points): 4 s on 4 vCPUs (AMD EPYC).", "Our DFT code, HSE06 single point with band energies (12 atoms, 3×3×3 k-mesh, bands at 1 k-point): 13 s on 16 vCPUs (AMD EPYC).", "Our DFT code, r²SCAN single point with band energies (12 atoms, 5×5×5 k-mesh, bands at 4 k-points): 5 s on 4 vCPUs (AMD EPYC).", "Our DFT code, r²SCAN DFPT Γ-point phonons, permittivity and Born charges with their ground state (12 atoms, 45 k-points, 45-point k-mesh for the density and further k-points of its own for the field's response): 10 s on 16 vCPUs (AMD EPYC).", "pydefect, finite-size charge corrections, 14 runs: 2 to 3 s each on 4 vCPUs (AMD EPYC), summing to 32 s.", "Its runs, timed or not, include those on the perfect crystal, and the semilocal search for the defect's structures."]}}